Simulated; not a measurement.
{"formula": "HgIn4P4S", "space_group": "R3m", "property": "point defect", "of": {"defect": "Mg on In's site", "site": ["In", "3a", 0, 0, 0.5969]}, "method": {"name": "HSE06 supercell at one k-point, with the atoms held where r²SCAN+rVV10 left them after a search in PBEsol, and corrected for its size", "program": "VASP 6.6.1, with our DFT code for the band gap and the permittivities, and pydefect 0.10.1 for the correction"}, "notes": ["Charges from +1 to −1 were calculated, in a supercell of 70 atoms whose images lie 11.0 Å apart. There, at one mean-value k-point, away from Γ, VASP relaxed twelve defect structures with PBEsol, and then, with r²SCAN+rVV10, the best at each charge that the defect held. A relaxation stops, often at its first step in the second functional, once it is predicted to gain under 4 meV more in the first or 8 meV in the second, and that gain is counted. One that runs out of steps may have up to 50 meV left. The size correction (after Kumagai and Oba) uses a static permittivity of 13.1 to 15.1 by axis. Of three sites it is on the one that is lowest at a charge of −1, by 0.34 and 0.46 eV in PBEsol. Its other charges were started only there, and on another site its levels may differ. Of the four sites that In has, only three were calculated.", "Only the nearest neighbours are listed, so longer bonds may be left out.", "A shallow level's depth isn't the hybrid's own, since the model takes its mass and permittivity from the study in r²SCAN.", "The remaining notes are on the crystal's structure and ground state.", "Without spin–orbit coupling, a narrow gap in r²SCAN+rVV10 of a compound of Sb, Te, Hg or Tl can be too wide as well as too narrow."], "caution": "Some of these results are doubtful; see the notes after them.", "structure": {"cell": {"a": 4.158, "c": 51.099}, "sites": [["Hg", "3a", 0, 0, 0], ["In", "3a", 0, 0, 0.1974], ["In", "3a", 0, 0, 0.3976], ["In", "3a", 0, 0, 0.5969], ["In", "3a", 0, 0, 0.7975], ["P", "3a", 0, 0, 0.0481], ["P", "3a", 0, 0, 0.2474], ["P", "3a", 0, 0, 0.4477], ["P", "3a", 0, 0, 0.8475], ["S", "3a", 0, 0, 0.6455]], "relaxed_in": "r²SCAN+rVV10", "starting_structure": "a calculated one, made by putting other elements into a structure from the Materials Project or the Crystallography Open Database and relaxing it with the learned potential PET-OMat"}, "values": {"host_band_gap_eV": 1.17, "stable_charges": [0, -1], "transition_levels": [{"charges": "0/-1", "above_valence_band_eV": 0.04, "below_conduction_band_eV": 1.13, "kind": "shallow acceptor"}]}, "ground_state": {"method": "r²SCAN+rVV10", "program": "our DFT code", "energy_above_hull_meV_per_atom": 26, "magnetic_order": "none"}, "notes_on_the_results": {"notes": ["VASP then ran HSE06 on three of the defect's structures and on the perfect cell, with the atoms held. Those are the states that were stable in r²SCAN or might become so, and the hybrid hasn't tested any other charge. The valence-band top is the perfect cell's highest level, moved by r²SCAN's step from its k-point to the true top, and the gap of 1.2 eV is HSE06's by our DFT code. These values leave out spin–orbit coupling, which narrows the ground state's gap by 0.04 eV.", "As the Fermi level rises through the gap, the defect's charge goes from 0 to −1. (0/−1) is shallow: no deeper state of its hole was found, and a hydrogen-like model with a calculated band mass of 0.54 free-electron masses binds it by roughly 0.035 eV. No positive state was found to be stable in the gap (though the crossing (+1/−1) lies only 0.10 eV inside the valence band).", "Counting from the valence-band top, the study from r²SCAN+rVV10's energies, in the same gap, has (0/−1) shallow, about 0.035 eV from the valence-band top by a hydrogen-like model.", "At a charge of −1, it has 1 S at 2.40 Å and 3 P at 2.51 Å, where In had 1 S at 2.48 Å and 3 P at 2.54 Å.", "In HSE06 some of the charge is in a band at a charge of 0, so that state is left out.", "These further numbers aren't settled. A state at a charge of 0 isn't counted, since some of the charge is in a band. If it is counted, then by HSE06's own states, at +1, 0 and −1, (0/−1) lies 0.02 eV inside the valence band. The energy of so spread a hole depends on the cell. At its one k-point, the perfect crystal's highest filled level lies 0.19 eV below the valence-band top, and the hole gains up to 0.07 eV by exchange with itself."], "on_the_method": {"known_error": "Only two deep acceptors' levels were checked, which were 0.06 and 0.13 eV deeper than measured."}}, "run_times": {"this_property": ["Our DFT code, r²SCAN single point, 2 runs (10 atoms): 12 s (49 k-points) and 19 s (196 k-points) on 4 vCPUs (AMD EPYC).", "Our DFT code, r²SCAN single point with band energies, 2 runs (10 atoms, 121 k-points): 11 s (bands at 3 k-points) and 28 s (bands at 72 k-points) on 4 vCPUs (AMD EPYC).", "Our DFT code, HSE06 single point with band energies (10 atoms, 100 k-points, bands at 1 k-point): 29 min on 16 vCPUs (AMD EPYC).", "Our DFT code, r²SCAN single point with band energies (10 atoms, 100 k-points, bands at 4 k-points): 9 s on 4 vCPUs (AMD EPYC).", "Our DFT code, r²SCAN DFPT Γ-point phonons, permittivity and Born charges with their ground state (10 atoms, 121 k-points, 800-point k-mesh for the density and further k-points of its own for the field's response): 1.8 min on 16 vCPUs (AMD EPYC).", "pydefect, finite-size charge corrections, 14 runs: 2 to 6 s each on 4 vCPUs, summing to 50 s.", "Its runs, timed or not, include those on the perfect crystal, and the semilocal search for the defect's structures."]}}